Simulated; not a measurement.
{"formula": "Y2CoPt4Ga3", "space_group": "P-4m2", "property": "magnetic ground state among collinear orders", "method": {"name": "r²SCAN", "program": "dft", "known_error": "On metals of V to Ni other than oxides and halides in our tests, it told rightly whether a magnet has a net moment or is an antiferromagnet in 82 of 96, made strong magnets' net moments 14% too large on average, and gave moments to 13 of 22 that have no magnetic order. Its competing phases and elements may have used any of our builds. Put on one zero, their energies agreed within 0.13 meV per atom in nine of ten, but about one magnetic run in fifty ended in another state."}, "notes": ["The moments are spins alone, and a site's is that within a sphere whose radius is about 0.4 of its atom's shortest bond.", "A label such as Pt3 counts that element's sites, in the structure's order.", "The values with spin–orbit coupling rest on a further run, with no atom moved and the spins started along c. All the others leave it out.", "r²SCAN puts the magnetic metals Cr, Fe and Co too low in energy beside many of their compounds, so one that has been made can seem unstable, most of all where that element is among its competing phases.", "Plain r²SCAN's moments in the antiferromagnetic metals that we tested were about right where the measured ones are large, but 1 to 2 μB too high where those are about 2 μB or less. Plain r²SCAN also gives moments, small or large, to many metals that have no magnetic order."], "caution": "Some of these results are doubtful; see the notes after them.", "structure": {"cell": {"a": 4.077, "c": 10.806}, "sites": [["Y", "2g", 0, 0.5, 0.2446], ["Co", "1a", 0, 0, 0], ["Pt", "1c", 0.5, 0.5, 0.5], ["Pt", "1d", 0, 0, 0.5], ["Pt", "2g", 0, 0.5, 0.8619], ["Ga", "1b", 0.5, 0.5, 0], ["Ga", "2g", 0, 0.5, 0.6358]], "relaxed_in": "r²SCAN", "starting_structure": "a calculated one from the Alexandria database"}, "values": {"magnetic_order": "antiferromagnetic", "kind_of_order_is_decided_in_this_method": false, "net_moment_μB_per_formula_unit": 0.0, "site_moments_μB": {"Y": [0.05, -0.05], "Co": [1.99, -1.99], "Pt3": [0.09, -0.09]}, "with_spin_orbit": {"sizes_of_spin_moments_μB": {"Co": 2.0}}, "without_it_on_the_same_k_points": {"sizes_of_spin_moments_μB": {"Co": 2.0}}, "list_of_orders": [{"order": "the ground state's order (spins opposed in none of the Co–Co pairs at 4.08 Å and all at 10.81 Å)", "energy_meV_per_magnetic_atom": -9.1}, {"order": "parallel spins", "energy_meV_per_magnetic_atom": 0}, {"order": "spins opposed in all of the Co–Co pairs at 4.08 Å and none at 10.81 Å", "energy_meV_per_magnetic_atom": 2.9}, {"order": "spins opposed in all of the Co–Co pairs at 4.08 Å and all at 10.81 Å", "energy_meV_per_magnetic_atom": 3.6}]}, "ground_state": {"method": "r²SCAN", "program": "dft", "energy_above_hull_meV_per_atom": 72}, "notes_on_the_results": {"notes": ["By their coarse meshes of k-points, the list's energies can be several meV off.", "The magnetic order is undecided, since the lowest states are too close to rank with confidence. One of them has a net moment of 1.7 μB per formula unit, and the values are for another. Spins are parallel out to 9.12 Å, and opposed in all of the Co–Co pairs at 10.81 Å and in none at 11.53 Å. The spins form alternating (001) layers, 10.8 Å apart.", "This is the lowest state found from seven collinear starts. The list's distances and energies, per Co, are from rougher runs with fewer k-points, on the structure relaxed from parallel spins. With the full k-points, and relaxed only where that promised a gain, this state lies 2.3 meV per Co below parallel spins. Relaxing this order promised next to no gain, so its structure is the one to which the parallel start relaxed. The list leaves out further states, from +56 up."]}}